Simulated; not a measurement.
{"formula": "CaCe(CO3)2F", "space_group": "C2/c", "property": "orbital make-up of the electronic states", "method": {"name": "r²SCAN+U (U = 1 eV on Ce), with Löwdin's projections of the states", "program": "dft", "known_error": "We haven't tested it with a U on an f shell, and without a U another choice of orbitals often changes a share by 10 to 60% of itself, and typically moves a centre by 0.1 eV, or by 0.3 for an early metal's d and 0.7 for a metal's p."}, "notes": ["The DFT code projects the states on free atoms' orbitals, made orthogonal by Löwdin's method, and our own script averages over energy, so counts and shares are approximate.", "A shell's centre is the mean energy of the middle 80% of its filled states, over all its element's atoms, and its marks are the means around their 10% and 90% points. Its count includes its share of the bonds, so a formally empty shell has one too.", "What a shell has below the lowest energy that is counted, as in the 2s bands of N, O and F, is left out, so its count can be short.", "Energies are from the valence-band top, and states are counted down to −12 eV. A shell may have gaps between its marks, so its centre is a mean and needn't be a level. Weight in a distant band can pull a mark far out, and the centre too.", "The U lowers the filled states of the shell that it acts on and raises the empty ones, so these figures depend on its size.", "The shares of the highest filled and the lowest empty state are means over any states that are degenerate with them. Those within 0.3 eV can differ, since a flatter band nearby can outweigh that state.", "Most metals' empty p shells aren't projected on, so their neighbours' counts and shares take in part of that weight.", "The empty d shell of Ca is projected on for the shares, and not for the counts.", "The d shells of Ca and Ce are wide enough to take in part of the neighbours' states, so their weight in the filled states can be too high.", "These states are calculated without spin–orbit coupling, which would split Ce 4f.", "The remaining notes are on the crystal's structure and ground state.", "In our tests on UO₂, CeO₂ and CeF₃, the gap in r²SCAN+U was about 1 to 3 eV too narrow (against the measured gaps in Chen and Kaltsoyannis, J. Phys. Chem. C 126, 11426, 2022; Lukens et al., Chemical Science, 2023; and Itoh et al., Journal of Luminescence, 2009).", "r²SCAN+U can choose the wrong magnetic order, or give one to a crystal that really has none."], "caution": "The crystal's structure or ground state is in some doubt; see the notes after the results.", "values": {"filled_shells": {"Ce 5d": {"electrons_per_atom": 1.0, "centre_eV": -6.19, "lower_mark_eV": -9.3, "upper_mark_eV": -3.6}, "Ce 4f": {"electrons_per_atom": 1.2, "centre_eV": -0.23, "lower_mark_eV": -3.6, "upper_mark_eV": 0.0}, "C 2p": {"electrons_per_atom": 1.4, "centre_eV": -8.01, "lower_mark_eV": -8.6, "upper_mark_eV": -7.3}, "O 2p": {"electrons_per_atom": 4.8, "centre_eV": -5.14, "lower_mark_eV": -9.0, "upper_mark_eV": -2.7}, "F 2p": {"electrons_per_atom": 5.5, "centre_eV": -5.87, "lower_mark_eV": -6.4, "upper_mark_eV": -5.0}}, "shares_within_0.3_eV_of_the_valence_band_top_percent": {"Ce 4f": 98, "O 2p": 1, "F 2p": 1}, "shares_within_0.3_eV_of_the_conduction_band_bottom_percent": {"Ce 4f": 98, "O 2p": 1}, "shares_of_the_highest_filled_state_percent": {"Ce 4f": 98, "F 2p": 1, "O 2p": 1}, "shares_of_the_lowest_empty_state_percent": {"Ce 4f": 99}, "other_spins_edge_below_the_valence_band_top_eV": 2.09, "other_spins_edge_above_the_conduction_band_bottom_eV": 0.85, "top_and_bottom_have_opposite_spins": false}, "structure": {"cell": {"a": 12.341, "b": 7.113, "c": 18.692, "beta": 102.83}, "sites": [["Ca", "4c", 0.25, 0.25, 0], ["Ca", "8f", 0.0929, 0.2523, 0.4996], ["Ce", "4e", 0, 0.2438, 0.25], ["Ce", "8f", 0.1699, 0.2436, 0.7494], ["C", "8f", 0.0272, 0.1055, 0.886], ["C", "8f", 0.1003, 0.4027, 0.1134], ["C", "8f", 0.2068, 0.4601, 0.3815], ["O", "8f", 0.0101, 0.3219, 0.1204], ["O", "8f", 0.0565, 0.0546, 0.8271], ["O", "8f", 0.0621, 0.2023, 0.6188], ["O", "8f", 0.0846, 0.0623, 0.9502], ["O", "8f", 0.1154, 0.4285, 0.0479], ["O", "8f", 0.1722, 0.455, 0.1705], ["O", "8f", 0.1873, 0.3634, 0.322], ["O", "8f", 0.2005, 0.36, 0.878], ["O", "8f", 0.2328, 0.382, 0.4447], ["F", "4e", 0, 0.586, 0.25], ["F", "8f", 0.1574, 0.0856, 0.2222]], "relaxed_in": "r²SCAN+U (U = 1 eV on Ce)", "starting_structure": "a measured one from the Crystallography Open Database"}, "ground_state": {"method": "r²SCAN+U", "program": "dft", "energy_above_hull_meV_per_atom": 0, "magnetic_order": "ferromagnetic", "kind_of_order_is_decided_in_this_method": false}, "notes_on_the_results": {"notes": ["The remaining notes are on the crystal's structure and ground state.", "The magnetic order is undecided, since the lowest states are too close to rank with confidence.", "The electrons with a U may settle in several states, and this is the lowest that a search found in this cell."]}, "run_times": {"this_property": ["r²SCAN+U single point with density of states, 2 runs (66 atoms, 4×4×4 k-mesh, 9×9×9 k-mesh for the density of states, spin-polarised): 24 to 30 min each on 16 vCPUs (AMD EPYC).", "Of these, the runs added for the analysis of the shells (methods run: r²SCAN+U) used 8.1 vCPU-hours.", "Of these, the runs added for the analysis of the band edges (methods run: r²SCAN+U) used 6.5 vCPU-hours.", "A calculation may also rest on runs that weren't added for it."]}}